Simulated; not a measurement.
{"formula": "FeNiRh", "space_group": "I4mm", "property": "optical response and colour of a metal", "method": {"name": "r²SCAN", "program": "dft", "known_error": "In our tests on 21 metals, its reflectance near 633 nm missed the measured one by 4 percentage points in the median, but by 19 to 28 in copper, TiN and AuAl₂, and in an earlier test by 38 in VN."}, "notes": ["The spectrum is that of independent particles, without local fields or spin–orbit coupling. The free electrons' damping isn't calculated, but taken as 0.1 eV. The transitions between bands are smeared by 0.1 eV, and their lifetimes, which would smooth peaks and dips, are left out.", "A reflectance is a flat surface's at normal incidence, and the colour is that of its mirror reflection in daylight. They and ε are means over polarisations. The film is free-standing and has that mean ε, and the sunlight is AM1.5G. The sphere is far smaller than the wavelength, and a value for a range is a mean over photon energy.", "These are the figures of the magnetic order that is given, and can change much with that order. The plasma energy and colour can be far off if the moments are false.", "The lowest plasmon is taken as the first energy at which ε₁ rises through zero with an ε₂ under 2, or under 5 if that zero is sharp.", "The remaining notes are on the crystal's structure and ground state.", "r²SCAN puts the magnetic metals Cr, Fe and Co too low in energy beside many of their compounds, so one that has been made can seem unstable, most of all where that element is among its competing phases.", "r²SCAN can give a metal moments that are too large, or that the real one lacks, and can choose the wrong order."], "caution": "The crystal's structure or ground state is in some doubt; see the notes after the results.", "values": {"unscreened_plasma_energy_of_free_electrons_eV": 5.24, "least_unscreened_plasma_energy_over_polarisations_eV": 5.13, "polarisation_of_plasmon_and_onset": "none, as they are those of the mean ε", "lowest_plasmon_eV": null, "interband_onset_eV": null, "reflectance_percent": {"450 nm": 62, "550 nm": 60, "633 nm": 63, "650 nm": 64}, "permittivity_at_633_nm": {"ε1": -6.0, "ε2": 27}, "interband_ε2": {"0.5 eV": 34, "0.75 eV": 32, "1 eV": 42, "1.25 eV": 39, "1.5 eV": 39, "2 eV": 27, "3 eV": 18, "5 eV": 6.2}, "plasmonic_quality_−ε1/ε2_at_633_nm": 0.22, "colour_CIELAB": {"L*": 82, "a*": 2, "b*": -1, "C*": 2}, "sunlight_absorbed_by_an_opaque_piece_percent": 36, "daylight_through_a_10_nm_film_percent": 16, "width_of_hyperbolic_range_eV": 0.0, "absorption_of_a_small_sphere_in_water_um2_per_um3": {"400 to 700 nm": 11, "700 to 1350 nm": 3.5}, "mean_interband_ε2_from_800_to_2500_nm": 37}, "structure": {"cell": {"a": 2.905, "c": 8.872}, "sites": [["Fe", "2a", 0, 0, 0], ["Ni", "2a", 0, 0, 0.3521], ["Rh", "2a", 0, 0, 0.6663]], "relaxed_in": "r²SCAN", "starting_structure": "a calculated one from the Alexandria database"}, "ground_state": {"method": "r²SCAN", "program": "dft", "energy_above_hull_meV_per_atom": 98, "magnetic_order": "ferromagnetic"}, "notes_on_the_results": {"notes": ["The free electrons' plasma energy is 5.24 eV (5.1 across c and 5.4 along c). The mean ε₁ first rises through zero at 0.82 eV, but with an ε₂ of 42 that is too damped to count as a plasmon. The mean ε has no plasmon up to 24 eV.", "Up to 8 eV, the mean ε₂ of the transitions between bands has a local peak of 42 at 1.0 eV. It is already over 1 at 0.3 eV, the lowest energy that is looked at, so no onset is given.", "The absorption of a small sphere of it in water has no strong, clear peak between 0.5 and 5 eV, but rises to 83 μm² per μm³ by 5 eV. The sphere's plasmon needs ε₁ near −3.5 and a small ε₂.", "From 0.95 eV to 1.70 eV, ε₁ is negative for one polarisation and positive for another, and that is the widest of several such stretches. But to count as hyperbolic it has to be larger in size than ε₂ in both, and no such range is 0.05 eV wide. Within that stretch it comes nearest at 1.63 eV, where ε is −5.5 + 37i across c and 6.9 + 44i along c.", "The remaining notes are on the crystal's structure and ground state.", "The crystal's relaxation moved far from the starting structure.", "The ground state leaves out spin–orbit coupling, which is strong on Rh, and can change or remove the moments, and with them the order and any gap."]}, "run_times": {"this_property": ["r²SCAN single point with independent-particle optics (3 atoms, 6,561 k-points, 57 bands, k·p interpolation between the k-points, spin-polarised): 4.1 min on 4 vCPUs (Intel Xeon)."]}}